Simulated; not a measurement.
{"material": "amorphous Ge₂₁Te₅₂Se₂₇", "family": "selector and phase-change alloys", "design": {"base": "Te", "second": "Se", "second_percent": 27, "third": "Ge", "third_percent": 21, "fourth": null, "fourth_percent": 0}, "nominal_atomic_percent": {"Ge": 21.0, "Se": 27.0, "Te": 52.0}, "method": "One cell of this glass, which learned potentials quenched from the melt and DFT then relaxed. One cell's values scatter about the glass's. The melts were cooled under a load, which was chosen to bring six trial glasses near their measured densities. So fast a quench leaves more disorder than a real glass has, and the composition may really crystallise or unmix. The cells were relaxed in r²SCAN+rVV10 at one k-point, without spin, first by VASP and then more tightly by our DFT code, which moved this cell's atoms by up to 0.36 Å. The density, the neighbours, the spectrum and HSE06's levels are our DFT code's, of the cells as it left them. The moduli, the formation energy and any dielectric constant are VASP's, of the cells as VASP had left them. A cell counts as relaxed if no force is over 0.15 eV/Å. A learned potential proposes how the ions follow a strain or a field, and directions in which it slides are pinned. That can leave one cell's modulus a fifth too high. The moduli are Voigt's averages, an upper bound. Neighbours are counted within 0.4 Å of the sum of their covalent radii but not across four-membered rings, and their means are over the atoms. The mean bond length averages each kind of bond's median. The formation energy is from the elements' crystals and molecules, whose runs had their own cutoff and k-meshes, with no correction. The electrons' responses are plain r²SCAN's. The spectrum is our DFT code's, of independent electrons on a 2×2×2 mesh, with the empty bands raised by HSE06's shift. Tauc's line is fitted where α is 100,000 to 400,000 per cm. The index is at 1550 nm, from that spectrum alone. The index leaves out the defects' absorption, below the Tauc gap or under 0.25 eV in r²SCAN. From that cut up to the foot of the range of Tauc's fit, or to 0.2 eV above the cut if that is higher, ε₂ is capped by a curve of Tauc's form, (1 − cut/E)², which is scaled to meet the spectrum there, so that ε₂ falls to zero with no step. That shape is a choice. The cut, and the share of ε₂ that the cap keeps, are the whole glass's. A nearly gapless cell's index can be a fifth from the others'. In plain r²SCAN this cell's gap is 0.38 eV at Γ, but 0.29 eV on the spectrum's mesh, so a gap at Γ overstates its band gap.", "check_against_measurements": {"summary": "Against measurements on chalcogenide films and glasses, this method's mean error, and its root-mean-square error in a change, were: density 3% low and 4% (32 cases, and 1 with no value); Young's modulus 14% low and 20% (32 cases); index 7% high and 11% (18 cases); dielectric constant κ 4% high and 24% (8 cases, and 2 with no value); Tauc gap 22% low and 29% (27 cases). Over amorphous materials of all sorts, they were 1% high and 2% for 50 bond lengths, and 1% high and 13% for 53 coordination numbers. Between like materials the Tauc gap did no better than predicting no change. There were too few cases to judge dielectric constant κ. No formation energy or thermal conductivity was compared. The check didn't have the cap on the spectrum, or our DFT code's relaxation, spectra and levels, so the errors with those are untested.", "properties": {"density": {"bar": "met", "least_change_taken_as_resolved": "10%"}, "Young's modulus": {"bar": "missed, with an error in a change of 20%, against a bar of 13% and 44% for predicting no change", "least_change_taken_as_resolved": "22%"}, "refractive index": {"bar": "missed, with an error in a change of 11%, against a bar of 3.5% and 22% for predicting no change", "least_change_taken_as_resolved": "13%"}, "mean bond length": {"bar": "missed, with an error in a change of 2.7% among films, against a bar of 2% and 22% for predicting no change", "least_change_taken_as_resolved": "4%"}, "mean coordination number": {"bar": "missed, with an error in a change of 13% (15% among films), against a bar of 10% and 69% for predicting no change", "least_change_taken_as_resolved": "17%"}}, "failed": {"Tauc gap, between like materials": "an error in a change of 29%, against a bar of 9% and 24% for predicting no change"}}, "atoms_in_the_cell": {"Ge": 21, "Se": 27, "Te": 52}, "density_g_per_cm3": 5.09, "youngs_modulus_gpa": null, "mean_coordination": 2.52, "mean_bond_length_angstrom": 2.591, "formation_energy_ev_per_atom": -0.022, "refractive_index": 3.71, "tauc_gap_ev": 0.736, "bulk_modulus_gpa": null, "shear_modulus_gpa": null, "hse06_gap_between_levels_at_gamma_ev": 0.608, "failures": ["It gave no response to a field. As VASP had left it, its gap in r²SCAN is under 0.25 eV, which is too narrow for a finite field."], "structure_from_the_learned_potential": {"cubic_cell_side_angstrom": 14.945, "positions_angstrom": {"Ge": [[0.49, 3.67, 10.064], [9.401, 9.356, 4.363], [4.871, 3.802, 12.405], [12.807, 10.094, 3.751], [12.797, 13.258, 10.466], [6.31, 1.34, 8.876], [3.614, 11.243, 9.896], [11.354, 3.681, 14.458], [7.037, 4.303, 9.45], [0.967, 11.88, 3.868], [6.355, 8.663, 0.021], [4.438, 1.123, 14.731], [9.545, 9.42, 13.619], [11.503, 6.396, 4.099], [0.594, 11.304, 12.295], [2.654, 13.183, 6.696], [11.664, 7.115, 13.059], [3.758, 9.579, 13.662], [14.114, 3.909, 7.959], [12.12, 4.081, 10.936], [3.725, 1.849, 11.304]], "Se": [[0.601, 13.565, 5.515], [8.274, 9.941, 0.583], [8.658, 3.749, 5.405], [10.702, 10.542, 2.783], [12.968, 1.896, 14.795], [0.454, 10.239, 14.436], [10.255, 3.56, 12.355], [2.587, 1.047, 13.218], [9.253, 7.11, 13.002], [12.705, 5.633, 14.602], [13.962, 11.777, 2.534], [9.255, 7.048, 3.73], [5.163, 3.365, 8.332], [2.712, 12.555, 2.422], [8.346, 2.313, 9.649], [9.675, 13.442, 4.106], [2.13, 12.917, 9.024], [6.174, 2.581, 13.981], [9.122, 11.04, 11.881], [5.34, 0.177, 10.728], [6.332, 5.396, 11.426], [3.241, 5.119, 13.528], [4.536, 9.9, 0.944], [5.685, 8.689, 12.647], [2.96, 9.021, 9.958], [11.686, 6.371, 6.427], [14.019, 2.944, 11.826]], "Te": [[14.902, 9.881, 10.184], [12.97, 10.166, 6.345], [11.764, 0.063, 1.154], [12.025, 4.011, 3.038], [2.312, 5.552, 7.831], [4.418, 7.561, 7.818], [9.727, 3.643, 1.563], [14.002, 14.714, 8.658], [3.927, 6.545, 4.052], [8.32, 8.139, 10.016], [12.228, 10.767, 10.049], [9.785, 13.986, 8.334], [2.486, 4.232, 4.95], [2.016, 1.705, 9.368], [6.756, 6.254, 0.824], [7.232, 13.031, 3.616], [6.489, 14.753, 6.746], [13.216, 7.744, 2.633], [6.119, 11.794, 9.381], [0.989, 1.91, 1.633], [11.036, 13.282, 14.097], [1.146, 13.874, 0.904], [0.326, 5.744, 3.856], [12.082, 9.495, 14.009], [14.421, 13.623, 12.47], [12.04, 1.585, 5.165], [6.078, 6.387, 5.785], [1.89, 5.757, 10.643], [4.087, 5.529, 1.103], [14.238, 6.409, 7.083], [0.144, 2.269, 6.226], [12.119, 13.99, 6.754], [5.344, 13.695, 0.205], [1.616, 8.112, 13.643], [11.669, 3.219, 8.526], [6.949, 1.143, 2.662], [3.7, 1.696, 2.25], [6.876, 9.546, 8.008], [6.399, 3.37, 4.277], [1.514, 9.687, 5.176], [7.119, 12.366, 12.865], [3.193, 11.98, 12.486], [10.216, 10.046, 6.745], [6.954, 10.123, 4.136], [9.272, 1.1, 4.9], [8.587, 6.049, 8.245], [3.939, 0.399, 5.99], [3.836, 11.023, 5.818], [10.579, 14.536, 10.945], [8.335, 14.049, 14.712], [0.918, 4.843, 1.29], [12.583, 6.651, 10.692]]}}, "structure_relaxed_by_dft": {"cubic_cell_side_angstrom": 14.974, "positions_angstrom": {"Ge": [[0.388, 3.595, 10.103], [9.469, 9.392, 4.407], [4.777, 3.813, 12.365], [12.849, 10.29, 3.929], [12.762, 13.224, 10.549], [6.349, 1.155, 8.884], [3.65, 11.222, 9.939], [11.373, 3.792, 14.487], [7.093, 4.151, 9.535], [1.068, 11.895, 3.722], [6.389, 8.736, 0.117], [4.336, 1.261, 14.81], [9.609, 9.468, 13.72], [11.728, 6.535, 4.16], [0.545, 11.402, 12.447], [2.714, 13.09, 6.686], [11.712, 7.158, 13.063], [3.787, 9.659, 13.72], [14.061, 3.908, 7.988], [12.069, 4.142, 10.947], [3.731, 1.814, 11.286]], "Se": [[0.655, 13.401, 5.537], [8.327, 10.037, 0.63], [8.328, 3.958, 4.605], [10.754, 10.691, 2.921], [12.786, 1.81, 14.716], [0.51, 10.366, 14.61], [10.201, 3.721, 12.395], [2.635, 0.898, 13.193], [9.293, 7.191, 13.05], [12.843, 5.67, 14.534], [13.954, 11.928, 2.59], [9.469, 7.103, 3.71], [5.259, 3.198, 8.322], [2.636, 12.755, 2.156], [8.357, 2.134, 9.761], [9.771, 13.547, 4.39], [2.256, 12.937, 9.028], [6.061, 2.696, 14.041], [9.31, 11.165, 11.996], [5.272, 0.081, 10.718], [6.275, 5.351, 11.399], [3.193, 5.255, 13.428], [4.566, 10.029, 0.968], [5.723, 8.709, 12.763], [2.85, 9.074, 9.997], [11.835, 6.563, 6.493], [13.907, 2.895, 11.84]], "Te": [[0.019, 9.975, 10.295], [12.856, 10.424, 6.529], [11.601, 0.27, 1.451], [12.189, 4.17, 3.035], [2.377, 5.401, 7.967], [4.346, 7.46, 7.759], [9.822, 4.001, 1.62], [13.951, 14.551, 8.62], [4.528, 5.662, 4.083], [8.17, 8.108, 9.945], [12.224, 10.734, 10.155], [9.764, 13.732, 8.471], [2.482, 3.871, 5.051], [1.928, 1.629, 9.439], [6.739, 6.346, 0.961], [7.446, 12.958, 3.441], [6.499, 14.549, 6.798], [13.53, 7.935, 2.898], [6.205, 11.528, 9.535], [0.792, 2.203, 1.393], [10.641, 13.27, 14.87], [0.897, 13.989, 0.792], [0.576, 5.723, 4.045], [12.141, 9.497, 14.128], [14.304, 13.68, 12.609], [12.11, 1.773, 5.164], [6.289, 6.127, 6.236], [1.777, 5.688, 10.725], [3.974, 5.715, 0.96], [14.386, 6.408, 7.173], [14.918, 2.199, 6.236], [11.97, 14.128, 6.715], [5.57, 14.015, 0.509], [1.605, 8.241, 13.766], [11.608, 3.234, 8.545], [7.77, 0.814, 2.383], [3.386, 1.791, 2.201], [6.836, 9.419, 7.813], [6.252, 3.335, 3.245], [1.774, 9.624, 4.801], [7.147, 12.233, 12.733], [3.177, 12.023, 12.516], [10.112, 10.037, 6.851], [7.03, 10.08, 4.139], [9.141, 1.245, 4.822], [8.85, 5.857, 8.579], [4.014, 0.257, 5.943], [3.972, 11.041, 5.667], [10.637, 14.717, 10.847], [8.086, 14.435, 14.174], [0.911, 5.076, 1.337], [12.619, 6.695, 10.685]]}}, "structure_as_vasp_had_left_it": {"cubic_cell_side_angstrom": 14.98, "positions_angstrom": {"Ge": [[0.379, 3.611, 10.067], [9.485, 9.363, 4.396], [4.753, 3.834, 12.348], [12.861, 10.265, 3.929], [12.769, 13.237, 10.525], [6.329, 1.159, 8.888], [3.738, 11.288, 9.977], [11.396, 3.77, 14.461], [7.091, 4.162, 9.516], [1.093, 11.874, 3.751], [6.388, 8.734, 0.169], [4.308, 1.269, 14.78], [9.612, 9.462, 13.774], [11.725, 6.503, 4.115], [0.596, 11.444, 12.406], [2.704, 13.108, 6.707], [11.696, 7.148, 13.074], [3.806, 9.681, 13.752], [14.038, 3.918, 7.96], [12.073, 4.144, 10.935], [3.694, 1.836, 11.275]], "Se": [[0.613, 13.324, 5.599], [8.339, 10.016, 0.691], [8.242, 3.912, 4.663], [10.765, 10.685, 2.919], [12.866, 1.843, 14.706], [0.511, 10.42, 14.578], [10.205, 3.711, 12.383], [2.572, 0.941, 13.18], [9.276, 7.189, 13.076], [12.827, 5.671, 14.558], [13.996, 11.884, 2.59], [9.469, 7.082, 3.663], [5.27, 3.209, 8.277], [2.668, 12.802, 2.232], [8.348, 2.139, 9.754], [9.663, 13.51, 4.406], [2.345, 13.013, 9.069], [6.038, 2.704, 14.01], [9.351, 11.203, 12.098], [5.27, 0.12, 10.757], [6.245, 5.374, 11.367], [3.16, 5.272, 13.419], [4.565, 10.041, 1.005], [5.736, 8.692, 12.818], [2.945, 9.128, 10.016], [11.823, 6.545, 6.451], [13.921, 2.898, 11.816]], "Te": [[0.077, 10.0, 10.261], [12.874, 10.401, 6.528], [11.699, 0.23, 1.365], [12.179, 4.125, 3.016], [2.372, 5.453, 7.945], [4.341, 7.522, 7.76], [9.833, 3.925, 1.567], [13.933, 14.571, 8.588], [4.474, 5.7, 4.085], [8.158, 8.119, 9.977], [12.282, 10.729, 10.17], [9.739, 13.708, 8.47], [2.466, 3.871, 5.037], [1.925, 1.655, 9.386], [6.727, 6.338, 1.009], [7.316, 12.868, 3.554], [6.447, 14.508, 6.826], [13.525, 7.914, 2.861], [6.309, 11.564, 9.645], [0.77, 2.177, 1.419], [10.905, 13.26, 14.621], [0.928, 14.003, 0.832], [0.551, 5.746, 4.031], [12.155, 9.476, 14.133], [14.394, 13.749, 12.512], [12.059, 1.743, 5.168], [6.273, 6.17, 6.202], [1.763, 5.715, 10.706], [3.939, 5.687, 0.97], [14.369, 6.424, 7.151], [14.865, 2.206, 6.188], [11.936, 14.116, 6.698], [5.516, 14.059, 0.488], [1.609, 8.274, 13.77], [11.586, 3.238, 8.536], [7.603, 0.741, 2.447], [3.39, 1.81, 2.192], [6.851, 9.461, 7.848], [6.276, 3.359, 3.148], [1.862, 9.61, 4.821], [7.196, 12.302, 12.862], [3.223, 12.064, 12.552], [10.121, 10.009, 6.844], [7.017, 9.994, 4.169], [9.064, 1.206, 4.852], [8.859, 5.88, 8.593], [3.984, 0.276, 5.944], [4.019, 11.088, 5.696], [10.608, 14.672, 10.862], [8.251, 14.391, 14.373], [0.891, 5.076, 1.324], [12.634, 6.7, 10.703]]}}, "notes_on_the_results": {"why_null": "Values of youngs_modulus_gpa, bulk_modulus_gpa and shear_modulus_gpa that aren't known to be sound are left out."}, "run_times": ["melt and quench on a learned NEP in LAMMPS, and an anneal on PET-MAD-S 1.6, 6 runs (100 atoms): 1,577 to 1,668 s each on 4 vCPUs (AMD EPYC).", "r²SCAN+rVV10 relaxation in our DFT code, 6 runs (100 atoms): 100 to 925 s each on 8 vCPUs (AMD EPYC, Intel Xeon).", "r²SCAN optical spectrum and HSE06 levels in our DFT code, 6 runs (100 atoms): 132 to 211 s each on 16 vCPUs (AMD EPYC, Intel Xeon)."]}